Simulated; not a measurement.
{"formula": "Hf5Zr5Sn6", "space_group": "Amm2", "property": "Bader charges", "method": {"name": "r²SCAN, with Bader's analysis of the density", "program": "our DFT code", "known_error": "In our tests on over 100 crystals, our DFT code's and VASP's mean charges of an element differed by 0.01 e in the median, and by about 0.3 e at most, in perchlorates, where our DFT code's match a calculation with all the electrons."}, "notes": ["A Bader charge is not an oxidation state: in a salt it's usually smaller, and in an alloy it also counts how the atoms share the space.", "Our own script averages the atoms' charges, and gives any maximum of the density on a bond between two like atoms of a non-metal or metalloid to those atoms.", "Electrons between the atoms, as in an electride, count as an atom's unless the density has a maximum there.", "The values leave out spin–orbit coupling."], "structure": {"cell": {"a": 5.752, "b": 14.627, "c": 8.48}, "sites": [["Hf", "2a", 0, 0, 0], ["Hf", "8f", 0.2499, 0.1668, 0.2509], ["Zr", "2b", 0.5, 0, 0.5008], ["Zr", "4d", 0, 0.1232, 0.6278], ["Zr", "4e", 0.5, 0.123, 0.8745], ["Sn", "2a", 0, 0, 0.3574], ["Sn", "2b", 0.5, 0, 0.1434], ["Sn", "4d", 0, 0.1959, 0.9475], ["Sn", "4e", 0.5, 0.1964, 0.5545]], "relaxed_in": "r²SCAN", "starting_structure": "a calculated one from the Alexandria database"}, "values": {"mean_charges_e": {"Hf": 0.96, "Zr": 1.1, "Sn": -1.72}, "mean_basin_volumes_Å3": {"Hf": 17.4, "Zr": 19.2, "Sn": 28.9}}, "ground_state": {"method": "r²SCAN", "program": "our DFT code", "energy_above_hull_meV_per_atom": 0, "magnetic_order": "none"}, "run_times": {"this_property": ["Our DFT code, r²SCAN single point with Bader charges (16 atoms, 240 k-points): 48 s on 16 vCPUs (AMD EPYC)."]}}